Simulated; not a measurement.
{"formula": "CaNbF7", "space_group": "P2_1/m", "property": "band gap under pressure", "method": {"name": "r²SCAN, from cells of slightly less and more volume with the shape and atoms relaxed, at 0 K", "program": "dft", "known_error": "In our tests of r²SCAN on nine mostly stiff crystals without moments, the gap's dE/d ln V was on average 1.0 eV from the measured one and its dE/dP 7 meV per GPa, though a soft crystal's error per GPa can be many times that."}, "notes": ["The remaining notes are on the crystal's structure and ground state.", "The gap of a halide in r²SCAN is typically 25 to 35% too narrow, by our tests."], "caution": "Some of these results are doubtful; see the notes after them.", "structure": {"cell": {"a": 4.757, "b": 7.016, "c": 6.522, "beta": 94.76}, "sites": [["Ca", "2e", 0.0265, 0.25, 0.3246], ["Nb", "2e", 0.4765, 0.25, 0.7818], ["F", "2e", 0.1747, 0.25, 0.9569], ["F", "2e", 0.5998, 0.25, 0.4988], ["F", "2e", 0.6704, 0.25, 0.0606], ["F", "4f", 0.1923, 0.0744, 0.6323], ["F", "4f", 0.3131, 0.5181, 0.2162]], "relaxed_in": "r²SCAN", "starting_structure": "a guess, made by putting other elements into another crystal's structure, and relaxing or resizing it with learned potentials"}, "values": {"gap_slope_with_pressure_meV_per_GPa": 0.2, "gap_slope_with_log_volume_eV": -0.01, "least_direct_gap_slope_with_log_volume_eV": -0.32, "hydrostatic_bulk_modulus_GPa": 63.4}, "ground_state": {"method": "r²SCAN", "program": "dft", "energy_above_hull_meV_per_atom": 0, "band_gap_eV": 5.23, "magnetic_order": "none"}, "notes_on_the_results": {"notes": ["With 2% less and more volume (steps of 0.02 in ln V), and the shape and atoms relaxed, the pressure changes by +1.37 and −1.16 GPa, which is a bulk modulus of 63.4 GPa. Each 1% of volume changes a by 0.32%, b by 0.31% and c by 0.39%, and the angles too.", "The r²SCAN gap changes by +1 meV when squeezed and by 0 meV when stretched, so dE/d ln V is −0.01 eV and dE/dP is 0.2 meV per GPa.", "The least direct gap changes by +8 meV when squeezed and by −5 meV when stretched, so its dE/d ln V is −0.32 eV and its dE/dP is 5.1 meV per GPa.", "A slope of under 1 eV in the volume is within the method's error, so even its sign is unsure."]}, "run_times": {"this_property": ["r²SCAN relaxation in a fixed cell, 9 runs (18 atoms, 200 k-points): from 14 s (3 steps) to 23 s (5 steps) on 16 vCPUs (AMD EPYC), summing to 2.7 min.", "r²SCAN single point with band energies, 3 runs (18 atoms, bands at 70 k-points): from 7 s to 9 s (both of those: 48 k-points) on 16 vCPUs (AMD EPYC), summing to 23 s.", "Together these used 50 vCPU-minutes."]}}